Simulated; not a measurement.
{"formula": "LaNbMnGe2", "space_group": "I-4m2", "property": "orbital make-up of the electronic states", "method": {"name": "r²SCAN, with Löwdin's projections of the states", "program": "our DFT code", "known_error": "In our tests on 61 crystals, our DFT code and VASP agreed within 0.05 eV on a centre and 1 point on a share nine times in ten, but another choice of orbitals often changes a share by 10 to 60% of itself, and typically moves a centre by 0.1 eV, or by 0.3 for an early metal's d and 0.7 for a metal's p."}, "notes": ["Our DFT code projects the states on free atoms' orbitals, made orthogonal by Löwdin's method, and our own script averages over energy, so counts and shares are approximate.", "A shell's centre is the mean energy of the middle 80% of its filled states, over all its element's atoms, and its marks are the means around their 10% and 90% points. Its count includes its share of the bonds, so a formally empty shell has one too.", "Energies are from the Fermi level, and states are counted down to −12 eV, or −17 for La 5d, Nb 4d, Ge 4s and Ge 4p. A shell may have gaps between its marks, so its centre is a mean and needn't be a level. Weight in a distant band can pull a mark far out, and the centre too.", "Densities of states are of both spins, and are converged to about 5%, except beside narrow peaks and in dips. Those at the Fermi level are averaged over about 0.1 eV, so beside a steep edge they take in its tail.", "The rest of the states lies in shells that aren't named, such as most elements' outer s, or in no orbital, as between the atoms. Most metals' empty p shells aren't projected on, so their neighbours' counts and shares take in part of that weight.", "The d shell of La is wide enough to take in part of the neighbours' states, so its weight in the filled states and at the Fermi level can be too high.", "The f shell of La is empty in the free atom, so its count is mixed in from other states, and its weight in the filled states and at the Fermi level depends much on the projection.", "The remaining notes are on the crystal's structure and ground state.", "r²SCAN can give a metal moments that are too large, or that the real one lacks, and can choose the wrong order."], "values": {"filled_shells": {"La 5d": {"electrons_per_atom": 2.1, "centre_eV": -2.5, "lower_mark_eV": -7.8, "upper_mark_eV": -0.4}, "La 4f": {"electrons_per_atom": 0.2, "centre_eV": -1.52, "lower_mark_eV": -4.8, "upper_mark_eV": -0.2}, "Nb 4d": {"electrons_per_atom": 4.4, "centre_eV": -1.88, "lower_mark_eV": -5.1, "upper_mark_eV": -0.3}, "Mn 3d": {"electrons_per_atom": 5.5, "centre_eV": -2.7, "lower_mark_eV": -3.8, "upper_mark_eV": -0.8}, "Ge 4s": {"electrons_per_atom": 1.3, "centre_eV": -8.78, "lower_mark_eV": -9.8, "upper_mark_eV": -5.8}, "Ge 4p": {"electrons_per_atom": 3.0, "centre_eV": -2.68, "lower_mark_eV": -5.0, "upper_mark_eV": -0.9}}, "states_at_the_fermi_level_per_eV_per_atom": 0.51, "mean_states_per_eV_per_atom_in_ranges_from_the_fermi_level": {"−1.5 to 0 eV": 0.67, "−0.3 to 0 eV": 0.77, "0 to 0.3 eV": 0.28, "0 to 1.5 eV": 0.58}, "shares_at_the_fermi_level_percent": {"Nb 4d": 42, "Mn 3d": 20, "La 5d": 16, "Ge 4p": 14, "La 4f": 2, "Ge 4s": 1, "the rest": 5}, "states_at_the_fermi_level_per_eV_per_atom_of_its_element": {"La 5d": 0.39, "La 4f": 0.062, "Nb 4d": 1.07, "Mn 3d": 0.5, "Ge 4s": 0.01, "Ge 4p": 0.17}}, "structure": {"cell": {"a": 4.143, "c": 11.917}, "sites": [["La", "2a", 0, 0, 0], ["Nb", "2c", 0, 0.5, 0.25], ["Mn", "2d", 0, 0.5, 0.75], ["Ge", "4e", 0, 0, 0.3857]], "relaxed_in": "r²SCAN", "starting_structure": "a calculated one from the Alexandria database"}, "ground_state": {"method": "r²SCAN", "program": "our DFT code", "energy_above_hull_meV_per_atom": 83, "magnetic_order": "ferromagnetic"}, "notes_on_the_results": {"notes": ["Within 1.5 eV of the Fermi level the density of states, per eV and atom and averaged over about 0.1 eV, is highest (0.91) at +1.45 eV. Within 1.5 eV of the Fermi level it is lowest (0.23) at +0.25 eV."]}, "run_times": {"this_property": ["Our DFT code, r²SCAN single point with density of states (5 atoms, 9×9×9 k-mesh, 17×17×17 k-mesh for the density of states, spin-polarised): 58 s on 16 vCPUs (Intel Xeon)."]}}